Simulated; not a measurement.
{"formula": "Ca3HgI8", "space_group": "R-3m", "property": "relaxed structure and formation energy", "method": {"name": "r²SCAN+rVV10", "program": "our DFT code", "known_error": "On layered crystals in our tests, it missed measured formation enthalpies by 0.08 eV per atom and volumes by 1.9% on average. Its competing phases and elements may have used any of our builds. Put on one zero, their energies agreed within 0.13 meV per atom in nine of ten, but about one magnetic run in fifty ended in another state."}, "notes": ["The values with spin–orbit coupling rest on a further run, with no atom moved. All the others leave it out. In our tests on six compounds, our DFT code and VASP differed by 0.01 eV per atom on average in the coupling's effect on the formation energy.", "The hull is built from a list of measured and predicted phases of these elements, in the same method. Most of those were relaxed by a learned potential and then loosely by DFT, which in a few left the potential's cell as it was.", "A label such as I1 counts that element's sites, in the structure's order.", "The formation energy is relative to fcc Ca, solid Hg and solid I₂.", "Our list of phases has no other structure of this formula, so none was compared.", "The gap of a halide in r²SCAN+rVV10 is typically 25 to 35% too narrow, by our tests.", "With spin–orbit coupling a gap in r²SCAN+rVV10 is usually too narrow, so it needn't be nearer the real one than the gap without."], "values": {"formation_energy_eV_per_atom": -1.446, "energy_above_hull_meV_per_atom": 23, "cohesive_energy_eV_per_atom": 3.03, "band_gap_eV": 1.34, "gap_is_direct": false, "least_direct_gap_eV": 1.37, "density_g_per_cm3": 4.69, "volume_Å3_per_atom": 39.41, "magnetic_order": "none", "formation_energy_with_spin_orbit_eV_per_atom": -1.43, "band_gap_with_spin_orbit_eV": 1.18, "least_direct_gap_with_spin_orbit_eV": 1.18, "dimensions_of_bonding": 2, "is_polar": false, "nearest_neighbours_Å": {"Hg–I": 3.06, "Ca–I": 3.11}, "neighbours": {"Ca": "6 I (2 at 3.11 and 4 at 3.13 Å) [CaI₆ octahedron]", "Hg": "6 I at 3.06 Å [HgI₆ octahedron]", "I1": "3 Ca at 3.11 Å", "I2": "1 Hg at 3.06 Å and 2 Ca at 3.13 Å"}, "lowest_mixture_of_other_formulas": [{"formula": "CaI2", "space_group": "P-3m1", "share_of_atoms": 0.75, "formation_energy_eV_per_atom": -1.849, "structure_is_from": "the Materials Project"}, {"formula": "HgI2", "space_group": "Cmc2_1", "share_of_atoms": 0.25, "formation_energy_eV_per_atom": -0.332, "structure_is_from": "the Materials Project"}], "energy_above_that_mixture_meV_per_atom": 23}, "structure": {"cell": {"a": 8.833, "c": 20.997}, "sites": [["Ca", "9d", 0.5, 0, 0.5], ["Hg", "3b", 0, 0, 0.5], ["I", "6c", 0, 0, 0.2516], ["I", "18h", 0.1629, 0.8371, 0.5844]], "relaxed_in": "r²SCAN+rVV10", "before_relaxation": {"source": "a calculated one from the Alexandria database", "space_group": "C2/m", "cell": {"a": 15.567, "b": 8.99, "c": 9.321, "beta": 124.6}, "sites": [["Ca", "2a", 0, 0, 0], ["Ca", "4e", 0.25, 0.25, 0], ["Hg", "2b", 0, 0.5, 0], ["I", "4i", 0.2454, 0, 0.2319], ["I", "4i", 0.2582, 0, 0.7695], ["I", "8j", 0.0033, 0.255, 0.7693]]}}, "notes_on_the_results": {"notes": ["DFT reaches this structure both by itself and after a learned potential has taken the relaxation's first steps. No distortion of lower symmetry was looked for, except any that an order of spins or orbitals brings, so the crystal may be unstable against one.", "The crystal's relaxation began in space group C2/m with 12 atoms in the primitive cell, and ended within 0.03 Å of the higher symmetry of space group R-3m.", "Through its 6 I, Ca shares edges with 4 Ca and 2 Hg. Through its 6 I, Hg shares edges with 6 Ca.", "The strongest bonds, judged by their lengths, form layers, and the shortest contact between those is I–I at 4.25 Å.", "No moments survive from a start with parallel spins.", "The band gap is indirect, from the zone-boundary point k = (0, 0.5, 1) to Γ. The least direct gap lies at Γ. Here k is in the reciprocal axes of the conventional cell."]}, "run_times": {"relaxation_and_ground_state": ["The learned potential PET-MAD, first guess at the structure, which DFT may not use (12 atoms): 14 s on 4 vCPUs (AMD EPYC).", "Our DFT code, r²SCAN+rVV10 single point, 3 runs (12 atoms): from 11 s (16 k-points) to 36 s (24 k-points, spin-polarised) on 4 vCPUs (Intel Xeon), summing to 80 s.", "Our DFT code, r²SCAN+rVV10 relaxation, 4 runs (12 atoms): from 7 s (16 k-points, 2 steps) to 25 s (16 k-points, 6 steps) on 16 vCPUs (Intel Xeon), summing to 61 s.", "Our DFT code, r²SCAN+rVV10 single point with band energies, 2 runs (12 atoms, 24 k-points): 14 s (bands at 43 k-points) and 17 s (bands at 73 k-points) on 16 vCPUs (Intel Xeon).", "Our DFT code, r²SCAN+rVV10+SOC single point with band energies, 2 runs (12 atoms, 16 k-points): 22 s (bands at 11 k-points) and 42 s (with a search for the band edges over many further k-points) on 16 vCPUs (Intel Xeon).", "Together these used 48 vCPU-minutes."]}}